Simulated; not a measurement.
{"formula": "YPO4", "space_group": "P2_1/c", "property": "quasiparticle band gap", "method": {"name": "G₀W₀ from r²SCAN, without phonons or spin–orbit coupling, but for the values that name the coupling", "program": "dft", "known_error": "In our tests on 11 crystals to which it gave over 7 eV, G₀W₀ from r²SCAN missed the measured band gap by 0.45 eV on average and by up to 0.9, and was too wide in all five oxides and too narrow in three of four fluorides."}, "notes": ["For the gap with spin–orbit coupling, each band edge is moved as the coupling moves it in r²SCAN.", "Excitons absorb light below this gap: by some tens of meV in a covalent semiconductor, by up to several tenths of an eV in an oxide, and by 1 to 4 eV where molecular ions or separate groups, such as NO₂⁻ or VO₄³⁻, hold them.", "The DFT code gives the quasiparticle levels, and our own scripts extrapolate them in plane waves and k-points and interpolate them onto a denser mesh of k-points.", "Coordinates of k are in the reciprocal axes of the conventional cell."], "caution": "Some of these results are doubtful; see the notes after them.", "structure": {"cell": {"a": 6.292, "b": 6.777, "c": 7.912, "beta": 126.18}, "sites": [["Y", "4e", 0.1887, 0.1522, 0.2816], ["P", "4e", 0.311, 0.6603, 0.1981], ["O", "4e", 0.1208, 0.6616, 0.6144], ["O", "4e", 0.1807, -0.0014, 0.7475], ["O", "4e", 0.3447, 0.5993, 0.028], ["O", "4e", 0.4054, 0.2085, 0.1178]], "relaxed_in": "r²SCAN", "starting_structure": "a calculated one from the Materials Cloud three-dimensional crystals database, as copied in the data set Massive Atomic Diversity"}, "values": {"band_gap_eV": 8.97, "gap_type": "indirect, but nearly direct", "valence_top_at": "zone-boundary point k = (0.5, 0, 0)", "conduction_bottom_at": "Γ", "least_direct_gap_eV": 8.98, "least_direct_gap_at": "Γ", "numerical_error_eV": 0.1, "quasiparticle_weight_at_valence_top": 0.8, "quasiparticle_weight_at_conduction_bottom": 0.85, "gap_between_the_same_states_in_r²SCAN_eV": 6.4, "gap_between_the_same_states_with_bare_exchange_eV": 17.4, "band_gap_with_spin_orbit_eV": 8.96, "least_direct_gap_with_spin_orbit_eV": 8.98}, "measured": ["Measured on YPO4 (I41/amd): optical gap 8.55 eV (powder, 7 K, exciton peak in VUV luminescence excitation spectrum)."], "ground_state": {"method": "r²SCAN", "program": "dft", "energy_above_hull_meV_per_atom": 38, "band_gap_eV": 6.4, "magnetic_order": "none"}, "notes_on_the_results": {"notes": ["Those differ slightly, which adds to the error of any difference between the runs, and can by itself fail a check.", "Other k-points, in another valley or along a flat band, lie so near an edge in energy that whether the gap is direct is too close to tell. Taken at face value, the valence band is 0.01 eV lower at Γ than at the zone-boundary point k = (0.5, 0, 0).", "On 27 k-points, with the screening and the empty bands cut off at 100 eV, G₀W₀'s gap is an unconverged 8.47 eV. Extrapolating the mesh, from 8 and 27 points, changes that by 0.00 eV. Extrapolating the basis, by runs with harder PAW files and cutoffs of up to 260 eV on a coarser mesh, and by a remainder that is fitted to higher cutoffs in small cells, changes it by +0.50 eV. An edge lies between the mesh's points, where the correction is interpolated. The numerical error is about ±0.10 eV, mostly from the basis.", "Leaving out phonons usually makes so wide a gap wider than the real one, but G₀W₀ itself can fall short here, and the two errors then partly cancel: against measured gaps with the phonons' narrowing removed, G₀W₀ from r²SCAN was 0.3 eV too narrow in MgO and 0.9 in LiF.", "Spin–orbit coupling changes r²SCAN's gap by under 0.02 eV.", "The remaining notes are on the crystal's structure and ground state.", "The crystal lies 38 meV per atom above another structure of this formula, a measured one (COD 1530427) in space group I4_1/amd."]}, "run_times": {"this_property": ["G₀W₀@r²SCAN quasiparticle energies with their ground state, 2 runs (24 atoms, 698 bands, 100 eV screening cutoff): 13 s (2 k-points) and 52 s (8 k-points) on 4 vCPUs (Intel Xeon).", "G₀W₀@r²SCAN quasiparticle energies with their ground state (24 atoms, 3×3×3 k-mesh, 698 bands, 100 eV screening cutoff): 49 s on 16 vCPUs (Intel Xeon).", "G₀W₀@r²SCAN quasiparticle energies with their ground state, 2 runs (24 atoms, 2 k-points): 2.7 min (745 bands, 105 eV screening cutoff) and 16 min (1,391 bands, 165 eV screening cutoff) on 4 vCPUs (Intel Xeon).", "G₀W₀@r²SCAN quasiparticle energies with their ground state (24 atoms, 2 k-points, 2,672 bands, 260 eV screening cutoff): 8.8 min on 16 vCPUs (Intel Xeon).", "r²SCAN single point with band energies (24 atoms, 36 k-points, bands at 10 k-points): 16 s on 4 vCPUs (Intel Xeon).", "r²SCAN+SOC single point with band energies (24 atoms, 36 k-points, with a search for the band edges over many further k-points): 18 s on 16 vCPUs (Intel Xeon).", "Together these used 4.0 vCPU-hours."]}}